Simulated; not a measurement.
{"series": "Binding of CH₂N₅⁻, to give M(III) with 1 × 5-aminotetrazolate, at a net charge of +2", "what_changes": "the element M", "about": "These values are gathered from the members' own records, and the series may have further members that aren't given here. A pair of members is compared in the methods that have both. The methods disagree on it if two put it in opposite orders, each by more than any stated margin, and it's otherwise too close to tell if one is within that margin. Signs are counted likewise. A percentage is null where the mean size is within the margin. Agreement between methods doesn't show that they're right.", "quantities": [{"quantity": "log₁₀ K of binding, with 12 outer waters", "methods_and_checks": ["Single points in def2-TZVPD and SMD water, with any CCSD(T) in a local approximation (DLPNO) and near its basis limit, on B3LYP-D4's structures and vibrations of the lowest forms that a learned potential proposed, at 25 °C. Any CCSD(T) has ωB97M-V's outer waters. All methods share their arrangements, which scatter by about 6 kJ/mol a solute, so small differences between members may be chance. Against 553 binding constants that were measured, or follow from measured constants, ωB97M-V's values with 12 outer waters were 2.5 powers of ten off on average (50% of their mean size), with a mean error of +1.8. The other methods' average misses were: PBE0-D3(BJ) 3.3, r²SCAN-D4 2.9, CCSD(T) 2.5 (on 131). Between like-charged cases that differ only in the ion or the ligand, the 2741 changes were off by 67% of their measured mean size, and 92% of the 1754 of a power of ten or more had the right sign. Within one oxidation state, the 2708 changes were off by 67% of their measured mean size, and 92% of the 1736 of a power of ten or more had the right sign. The check of ωB97M-V, whose marks were 2 powers of ten, 50% and 85%, was missed."], "members": [{"member": "Cr", "note": "[Cr(H₂O)₆]³⁺ + CH₂N₅⁻ ⇌ [Cr(CH₃N₅)(OH)(H₂O)₄]²⁺ + H₂O.", "ωB97M-V": 5.9, "PBE0-D3(BJ)": 5.3, "r²SCAN-D4": 5.7}, {"member": "Fe", "note": "[Fe(H₂O)₆]³⁺ + CH₂N₅⁻ ⇌ [Fe(CH₃N₅)(OH)(H₂O)₄]²⁺ + H₂O.", "ωB97M-V": 6.4, "PBE0-D3(BJ)": 6.5, "r²SCAN-D4": 6.8}, {"member": "Co", "note": "[Co(H₂O)₆]³⁺ + CH₂N₅⁻ ⇌ [Co(CH₂N₅)(H₂O)₅]²⁺ + H₂O. For a cluster of [Co(CH₂N₅)(H₂O)₅]²⁺: Its CH₂N₅ has a spin population of 1.0 in ωB97M-V, and so is largely a radical. The centre's oxidation state is only formal. Its record lists a doubt.", "ωB97M-V": 10.9, "PBE0-D3(BJ)": 14.3, "r²SCAN-D4": 1.3}, {"member": "Ga", "note": "[Ga(H₂O)₆]³⁺ + CH₂N₅⁻ ⇌ [Ga(CH₃N₅)(OH)(H₂O)₄]²⁺ + H₂O.", "ωB97M-V": 4.3, "PBE0-D3(BJ)": 4.9, "r²SCAN-D4": 4.8, "CCSD(T)": 3.8}, {"member": "Ru", "note": "[Ru(H₂O)₆]³⁺ + CH₂N₅⁻ ⇌ [Ru(CH₃N₅)(OH)(H₂O)₄]²⁺ + H₂O.", "ωB97M-V": 12.9, "PBE0-D3(BJ)": 12.6, "r²SCAN-D4": 14.3}, {"member": "Rh", "note": "[Rh(H₂O)₆]³⁺ + CH₂N₅⁻ ⇌ [Rh(CH₃N₅)(OH)(H₂O)₄]²⁺ + H₂O.", "ωB97M-V": 11.7, "PBE0-D3(BJ)": 12.3, "r²SCAN-D4": 12.7, "CCSD(T)": 12.5}, {"member": "In", "note": "[In(H₂O)₆]³⁺ + CH₂N₅⁻ ⇌ [In(CH₃N₅)(OH)(H₂O)₄]²⁺ + H₂O.", "ωB97M-V": 5.3, "PBE0-D3(BJ)": 5.7, "r²SCAN-D4": 6.0, "CCSD(T)": 4.6}, {"member": "Ir", "note": "[Ir(H₂O)₆]³⁺ + CH₂N₅⁻ ⇌ [Ir(CH₃N₅)(OH)(H₂O)₄]²⁺ + H₂O. Its record lists a doubt.", "ωB97M-V": 10.7, "PBE0-D3(BJ)": 10.9, "r²SCAN-D4": 12.2, "CCSD(T)": 11.2}, {"member": "Au", "note": "[Au(H₂O)₄]³⁺ + CH₂N₅⁻ ⇌ [Au(CH₃N₅)(OH)(H₂O)₂]²⁺ + H₂O.", "ωB97M-V": 17.8, "PBE0-D3(BJ)": 16.8, "r²SCAN-D4": 16.1, "CCSD(T)": 19.3}, {"member": "Bi", "note": "[Bi(H₂O)₈]³⁺ + CH₂N₅⁻ ⇌ [Bi(CH₃N₅)(OH)(H₂O)₄]²⁺ + 3 H₂O.", "ωB97M-V": 4.3, "PBE0-D3(BJ)": 4.6, "r²SCAN-D4": 3.4}], "agreement": {"margin": 0.5, "all methods": {"on_each_member's_sign": {"agree": 10, "disagree": 0}, "on_each_pair's_order": {"agree": 31, "disagree": 8, "too_close_to_tell": 6}}, "PBE0-D3(BJ) against ωB97M-V": {"on_each_member's_sign": {"agree": 10, "disagree": 0}, "on_each_pair's_order": {"agree": 37, "disagree": 2, "too_close_to_tell": 6}, "mean_difference": 0.37, "mean_absolute_difference_as_percent_of_the_mean_size": 8.3, "mean_absolute_difference_in_changes_between_members_as_percent_of_their_mean_size": 23.0}, "r²SCAN-D4 against ωB97M-V": {"on_each_member's_sign": {"agree": 10, "disagree": 0}, "on_each_pair's_order": {"agree": 35, "disagree": 5, "too_close_to_tell": 5}, "mean_difference": -0.69, "mean_absolute_difference_as_percent_of_the_mean_size": 19.8, "mean_absolute_difference_in_changes_between_members_as_percent_of_their_mean_size": 57.5}, "CCSD(T) against ωB97M-V": {"on_each_member's_sign": {"agree": 5, "disagree": 0}, "on_each_pair's_order": {"agree": 10, "disagree": 0}, "mean_difference": 0.32, "mean_absolute_difference_as_percent_of_the_mean_size": 8.0, "mean_absolute_difference_in_changes_between_members_as_percent_of_their_mean_size": 17.1}}}, {"quantity": "log₁₀ K of binding, with no outer waters", "methods_and_checks": ["Single points in def2-TZVPD and SMD water, with any CCSD(T) in a local approximation (DLPNO) and near its basis limit, on B3LYP-D4's structures and vibrations of the lowest forms that a learned potential proposed, at 25 °C. Each species' form was chosen by ωB97M-V, allowing for outer waters, and so needn't be its lowest without them, or in another method. Against 553 binding constants that were measured, or follow from measured constants, ωB97M-V's values with no outer waters were 9.3 powers of ten off on average (185% of their mean size), with a mean error of +9.3. The other methods' average misses were: PBE0-D3(BJ) 10.0, r²SCAN-D4 10.1, LC-ωPBE-D3(BJ) 10.4, CCSD(T) 9.1 (on 188). Between like-charged cases that differ only in the ion or the ligand, the 2741 changes were off by 121% of their measured mean size, and 93% of the 1754 of a power of ten or more had the right sign. Within one oxidation state, the 2708 changes were off by 120% of their measured mean size, and 93% of the 1736 of a power of ten or more had the right sign. The check of ωB97M-V, whose marks were 2 powers of ten, 50% and 85%, was missed."], "members": [{"member": "Cr", "note": "[Cr(H₂O)₆]³⁺ + CH₂N₅⁻ ⇌ [Cr(CH₃N₅)(OH)(H₂O)₄]²⁺ + H₂O.", "ωB97M-V": 15.9, "PBE0-D3(BJ)": 18.1, "r²SCAN-D4": 18.2, "LC-ωPBE-D3(BJ)": 18.2}, {"member": "Fe", "note": "[Fe(H₂O)₆]³⁺ + CH₂N₅⁻ ⇌ [Fe(CH₃N₅)(OH)(H₂O)₄]²⁺ + H₂O.", "ωB97M-V": 17.6, "PBE0-D3(BJ)": 19.7, "r²SCAN-D4": 20.4, "LC-ωPBE-D3(BJ)": 20.2}, {"member": "Co", "note": "[Co(H₂O)₆]³⁺ + CH₂N₅⁻ ⇌ [Co(CH₂N₅)(H₂O)₅]²⁺ + H₂O. For [Co(CH₂N₅)(H₂O)₅]²⁺: Its CH₂N₅ has a spin population of 1.0 in ωB97M-V, and so is largely a radical. The centre's oxidation state is only formal. Its record lists a doubt.", "ωB97M-V": 27.0, "PBE0-D3(BJ)": 31.2, "r²SCAN-D4": 18.5, "LC-ωPBE-D3(BJ)": 26.8}, {"member": "Ga", "note": "[Ga(H₂O)₆]³⁺ + CH₂N₅⁻ ⇌ [Ga(CH₃N₅)(OH)(H₂O)₄]²⁺ + H₂O.", "ωB97M-V": 14.8, "PBE0-D3(BJ)": 16.5, "r²SCAN-D4": 16.1, "LC-ωPBE-D3(BJ)": 16.7, "CCSD(T)": 14.3}, {"member": "Ru", "note": "[Ru(H₂O)₆]³⁺ + CH₂N₅⁻ ⇌ [Ru(CH₃N₅)(OH)(H₂O)₄]²⁺ + H₂O.", "ωB97M-V": 22.1, "PBE0-D3(BJ)": 25.0, "r²SCAN-D4": 25.7, "LC-ωPBE-D3(BJ)": 23.7}, {"member": "Rh", "note": "[Rh(H₂O)₆]³⁺ + CH₂N₅⁻ ⇌ [Rh(CH₃N₅)(OH)(H₂O)₄]²⁺ + H₂O.", "ωB97M-V": 21.5, "PBE0-D3(BJ)": 24.4, "r²SCAN-D4": 24.6, "LC-ωPBE-D3(BJ)": 24.0, "CCSD(T)": 22.3}, {"member": "In", "note": "[In(H₂O)₆]³⁺ + CH₂N₅⁻ ⇌ [In(CH₃N₅)(OH)(H₂O)₄]²⁺ + H₂O.", "ωB97M-V": 12.1, "PBE0-D3(BJ)": 13.8, "r²SCAN-D4": 13.5, "LC-ωPBE-D3(BJ)": 13.8, "CCSD(T)": 11.4}, {"member": "Ir", "note": "[Ir(H₂O)₆]³⁺ + CH₂N₅⁻ ⇌ [Ir(CH₃N₅)(OH)(H₂O)₄]²⁺ + H₂O. Its record lists a doubt.", "ωB97M-V": 21.3, "PBE0-D3(BJ)": 24.5, "r²SCAN-D4": 24.9, "LC-ωPBE-D3(BJ)": 23.6, "CCSD(T)": 21.8}, {"member": "Au", "note": "[Au(H₂O)₄]³⁺ + CH₂N₅⁻ ⇌ [Au(CH₃N₅)(OH)(H₂O)₂]²⁺ + H₂O.", "ωB97M-V": 38.3, "PBE0-D3(BJ)": 41.3, "r²SCAN-D4": 40.8, "LC-ωPBE-D3(BJ)": 40.8, "CCSD(T)": 39.8}, {"member": "Bi", "note": "[Bi(H₂O)₈]³⁺ + CH₂N₅⁻ ⇌ [Bi(CH₃N₅)(OH)(H₂O)₅]²⁺ + 2 H₂O.", "ωB97M-V": 9.7, "PBE0-D3(BJ)": 11.6, "r²SCAN-D4": 10.3, "LC-ωPBE-D3(BJ)": 12.3, "CCSD(T)": 10.4}], "agreement": {"margin": 0.5, "all methods": {"on_each_member's_sign": {"agree": 10, "disagree": 0}, "on_each_pair's_order": {"agree": 37, "disagree": 4, "too_close_to_tell": 4}}, "PBE0-D3(BJ) against ωB97M-V": {"on_each_member's_sign": {"agree": 10, "disagree": 0}, "on_each_pair's_order": {"agree": 43, "disagree": 0, "too_close_to_tell": 2}, "mean_difference": 2.58, "mean_absolute_difference_as_percent_of_the_mean_size": 12.9, "mean_absolute_difference_in_changes_between_members_as_percent_of_their_mean_size": 9.9}, "r²SCAN-D4 against ωB97M-V": {"on_each_member's_sign": {"agree": 10, "disagree": 0}, "on_each_pair's_order": {"agree": 39, "disagree": 4, "too_close_to_tell": 2}, "mean_difference": 1.27, "mean_absolute_difference_as_percent_of_the_mean_size": 14.8, "mean_absolute_difference_in_changes_between_members_as_percent_of_their_mean_size": 34.2}, "LC-ωPBE-D3(BJ) against ωB97M-V": {"on_each_member's_sign": {"agree": 10, "disagree": 0}, "on_each_pair's_order": {"agree": 42, "disagree": 0, "too_close_to_tell": 3}, "mean_difference": 1.98, "mean_absolute_difference_as_percent_of_the_mean_size": 10.1, "mean_absolute_difference_in_changes_between_members_as_percent_of_their_mean_size": 9.1}, "CCSD(T) against ωB97M-V": {"on_each_member's_sign": {"agree": 6, "disagree": 0}, "on_each_pair's_order": {"agree": 14, "disagree": 0, "too_close_to_tell": 1}, "mean_difference": 0.383, "mean_absolute_difference_as_percent_of_the_mean_size": 4.0, "mean_absolute_difference_in_changes_between_members_as_percent_of_their_mean_size": 8.5}}}, {"quantity": "the product's shortest bond from the centre to that ligand, in Å", "methods_and_checks": ["B3LYP-D4 in C-PCM water, with no outer waters. Each species' form was chosen by ωB97M-V, allowing for outer waters, and so needn't be its lowest without them, or in another method."], "members": [{"member": "Cr", "note": "In [Cr(CH₃N₅)(OH)(H₂O)₄]²⁺.", "B3LYP-D4": 2.043}, {"member": "Fe", "note": "In [Fe(CH₃N₅)(OH)(H₂O)₄]²⁺.", "B3LYP-D4": 2.098}, {"member": "Co", "note": "In [Co(CH₂N₅)(H₂O)₅]²⁺. For [Co(CH₂N₅)(H₂O)₅]²⁺: Its CH₂N₅ has a spin population of 1.0 in ωB97M-V, and so is largely a radical. The centre's oxidation state is only formal.", "B3LYP-D4": 2.127}, {"member": "Ga", "note": "In [Ga(CH₃N₅)(OH)(H₂O)₄]²⁺.", "B3LYP-D4": 2.036}, {"member": "Ru", "note": "In [Ru(CH₃N₅)(OH)(H₂O)₄]²⁺.", "B3LYP-D4": 2.026}, {"member": "Rh", "note": "In [Rh(CH₃N₅)(OH)(H₂O)₄]²⁺.", "B3LYP-D4": 2.003}, {"member": "In", "note": "In [In(CH₃N₅)(OH)(H₂O)₄]²⁺.", "B3LYP-D4": 2.227}, {"member": "Ir", "note": "In [Ir(CH₃N₅)(OH)(H₂O)₄]²⁺.", "B3LYP-D4": 2.015}, {"member": "Au", "note": "In [Au(CH₃N₅)(OH)(H₂O)₂]²⁺.", "B3LYP-D4": 1.993}, {"member": "Bi", "note": "In [Bi(CH₃N₅)(OH)(H₂O)₅]²⁺.", "B3LYP-D4": 2.477}]}]}